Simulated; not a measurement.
{"property": "local vibrational modes of a defect", "host": "bulk 2H-MoS₂", "formula": "MoS2", "defect": "O on a site of S paired with a vacancy of Mo", "symbol": "O_S–v_Mo", "charge": "-2", "space_group_of_the_host": "P6_3/mmc", "series": ["Local modes of O on a site of S paired with another defect, in bulk 2H-MoS₂", "Local modes of O_S–v_Mo in bulk 2H-MoS₂, by charge", "Local modes of O_S–v_Mo(-2) across hosts"], "method": "Every value is calculated by DFT, and not measured, in the plane-wave PAW program VASP 6.6.1, and is in the meta-GGA r²SCAN unless it's under another method's name. The cell has 72 sites, on the measured lattice (Physical Review B 65, 0921051, 2002), with one mean-value k-point, a cutoff of 500 eV and the PAW files Mo_sv_GW, O_GW_new and S_GW. Its charge has a uniform background, and its forces no correction for that. Each run began with a rough one in PBEsol, from neutral atoms, whose mismatch in charge can set off a BRMIX warning there. The form and spin that it starts from were the lowest at this charge in HSE06, in a search of many sites, shapes and spins in our DFT code, on an earlier build, in which this charge is stable for some Fermi levels. That leaves out states whose carrier spreads into the host's bands. Such a search misses a lower form in about 4% of cases. r²SCAN relaxed that start, and moved the light atom (O#1) by ±0.02 Å along three axes. The other force constants began as the perfect supercell's in r²SCAN, with guessed springs for new bonds. Those that a local mode needs were then calculated, by further moves along it, until at least 95% of it lay along calculated moves. That analysis is by our own code. To compare methods, the screened hybrid HSE06 and the GGAs PBEsol and RPBE were each set to relax the defect in that cell, and to move it there along the highest of those modes, up to three (only the highest of a degenerate set), allowing for a small change in their shape. All keep that one lattice. Each method's own would change its values. There is no dispersion term, spin–orbit coupling, temperature or zero-point expansion of the lattice.", "lab_check": "For modes of heavier atoms, r²SCAN passed a check against 45 measured lines in semiconductors, with none in an oxide. It found no mode for one. Its harmonic values of the rest were 2.0% off on average and 9% at worst, and its changes between defects in one host were 8% off, with the right sign in 269 of the 270 that were over 3%. HSE06 was about 2% off, and PBEsol and RPBE 3 to 4% too low. Over both H and heavier atoms, 45 isotope shifts were 4.6% off. Most of the measured lines were read in abstracts, reviews and tables, and no mode in a gap of the host's bands was among them.", "known_error": "In 95 defects in oxides, nitrides and other crystals with wide gaps, a cell of about twice this size changed local modes by 0.5% on average and 2.6% at most, but for one that relaxed otherwise. A 2×2×2 k-mesh changed those of about 120 defects by 0.2% on average and 3% at most. Harder PAW files at 950 eV changed 115 defects' modes by 0.5% on average and 7% at most. Moving every atom changed three defects' by at most 0.2%. A mode near a band's edge can count as local in one cell and not in another, and one can be missed if it's weakly localised, above all in a gap, or if it lies mostly on a displaced neighbour. Under 1,000 cm⁻¹ HSE06's values, which come from its forces, are now and then rough. ", "definitions": "A local mode here lies outside the perfect crystal's phonon bands (over 1% above their top, or in a gap and 2.5% clear of them), and has at least 30% of its kinetic energy on the light atoms and their neighbours. The defect's other atoms may have modes of their own, which are given apart, and only where they were calculated and lie over 2% above the bands. The point group is that of the atoms within about 3 Å of the defect, to 0.05 Å. Modes that it makes degenerate are given as one, at their mean, since the cell's shape and its k-points can split them, and can lower the point group too. Wavenumbers are harmonic unless they're called anharmonic, and are for each element's commonest isotope. Whether a mode shows in infrared absorption or Raman scattering isn't calculated. A light atom's force constants and own wavenumbers are with every other atom held, along its three principal axes, and aren't lines of a spectrum. Its quartiles are those of the wavenumbers among which its kinetic energy along that axis is shared once all atoms move. Inside the host's bands these are rough, since they rest mostly on the perfect crystal's force constants, and are no sharp lines. A small v is a vacancy.", "notes": ["In the search r²SCAN preferred a somewhat different structure, so in r²SCAN this one may be metastable."], "structure_in_r²SCAN": {"shape": "One O lies 0.58 Å from a 3-fold site of S, with 2 Mo at 1.91 to 2.01 Å. A 6-fold site of Mo is empty, 2.28 Å from the O. Of the host's other atoms, these have drawn together: S–S from 3.11 to 2.04 Å.", "point_group": "C1", "atoms_Å": {"O#1": "0.000 0.000 0.000", "Mo#2": "1.337 0.876 1.038", "Mo#3": "-0.124 -1.698 1.067", "S#4": "-2.969 0.337 2.044", "S#5": "-2.917 0.340 0.005"}, "largest_force_left_eV/Å": 0.009}, "electrons_in_r²SCAN": {"net_spin_μB": 0, "least_gap_within_one_spin_at_the_k_point_eV": 0.53, "energies_of_other_net_spins_above_it_unrelaxed_eV": {"2 μB": 0.32}}, "top_of_the_host's_phonon_bands_in_r²SCAN": "476 cm⁻¹, from the force constants of a perfect cell of 120 sites. Those lack the long-range field of the longest longitudinal optical waves, which may lie higher, or in a gap. Without that field a gap among the optical bands can also close, and a mode in it then isn't listed.", "local_modes": [{"r²SCAN_wavenumber_cm⁻¹": 613, "degeneracy": 1, "lies": "29% above the host's phonon bands", "shares_of_its_kinetic_energy": {"O#1": 0.86, "Mo#2": 0.08, "Mo#3": 0.03}, "moves_for_a_longest_of_1": {"O#1": "-0.64 0.02 -0.77", "Mo#2": "0.10 0.03 0.07", "Mo#3": "0.02 -0.05 0.06"}, "changes_of_bonds_with_those_moves": {"O#1–Mo#2": 0.98, "O#1–Mo#3": 0.46}, "direction_of_O#1's_move": "40° from the c axis", "isotopes_in_r²SCAN": [{"change": "¹⁸O in place of ¹⁶O at O#1", "wavenumber_cm⁻¹": 583, "shift_cm⁻¹": -29.9}], "by_method_cm⁻¹": {"r²SCAN": 613, "HSE06": 629, "PBEsol": 600, "RPBE": 588}, "methods'_range_as_%_of_their_mean": 6.6}], "modes_above_the_bands_on_the_defect's_other_atoms": [{"r²SCAN_wavenumber_cm⁻¹": 550, "atom_with_the_largest_share": "S (49%), 3.6 Å from the nearest light atom, with S at 2.04 Å, Mo at 2.39 Å and Mo at 2.40 Å"}], "light_atoms_in_r²SCAN": [{"atom": "O#1", "neighbours_Å": {"Mo#2": 1.906, "Mo#3": 2.009}, "angle_between_them_°": 98, "principal_axes": [{"axis": "-0.65 0.00 -0.76", "force_constant_eV/Å²": 19.6, "own_wavenumber_cm⁻¹": 577, "quartiles_cm⁻¹": [610, 610, 610]}, {"axis": "-0.33 -0.90 0.28", "force_constant_eV/Å²": 11.7, "own_wavenumber_cm⁻¹": 447, "quartiles_cm⁻¹": [470, 470, 470]}, {"axis": "-0.69 0.43 0.59", "force_constant_eV/Å²": 5.88, "own_wavenumber_cm⁻¹": 316, "quartiles_cm⁻¹": [310, 320, 350]}]}], "bonds_by_method_Å": {"O#1–Mo#2": {"r²SCAN": 1.906, "HSE06": 1.887, "PBEsol": 1.909, "RPBE": 1.923}}, "host_crystal": {"primitive_cell_Å": ["3.1690 0.0000 0.0000", "-1.5845 2.7444 0.0000", "0.0000 0.0000 12.3240"], "supercell_matrices": {"72 sites": [[2, 4, 0], [2, -2, 0], [-1, 0, -1]]}}, "run_times": ["r²SCAN relaxation, force constants and local modes, in VASP, in the small cell (71 atoms): 2,512 s on 16 vCPUs (Intel Xeon).", "HSE06 relaxation and displacements, in VASP, in the small cell (71 atoms): 3,143 s on 32 vCPUs (Intel Xeon).", "PBEsol relaxation and displacements, in VASP, in the small cell (71 atoms): 422 s on 16 vCPUs (Intel Xeon).", "RPBE relaxation and displacements, in VASP, in the small cell (71 atoms): 384 s on 16 vCPUs (Intel Xeon).", "r²SCAN single point at another spin, in VASP, in the small cell (71 atoms): 263 s on 16 vCPUs (AMD EPYC)."]}